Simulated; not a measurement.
{"formula": "CaVF6", "space_group": "P-1", "property": "a calculation that gave no result", "of": {"calculation": "magnetocrystalline anisotropy", "settings": {"functional": "r2SCAN", "self-consistent": false}}, "method": {"name": "magnetocrystalline anisotropy, for the crystal as relaxed in r²SCAN+U (U = 1 eV on V)", "program": "dft"}, "notes": ["The remaining notes are on the crystal's structure and ground state.", "The crystal's structure is within 0.1 Å of space group R-3.", "In our tests on five chlorides and bromides, the gap in r²SCAN with a U was up to 1.5 eV too narrow. We have tested no fluoride, whose gap may be several eV too narrow.", "r²SCAN+U can choose the wrong magnetic order, or give one to a crystal that really has none.", "A U can give moments to a compound with one d electron that really has none, as it does the metal SrVO₃, and VO₂, whose ions really pair.", "With a U, an order of the d orbitals can distort a crystal far more than it really does."], "caution": "The crystal's structure or ground state is in some doubt; see the notes after the results.", "structure": {"cell": {"a": 5.362, "b": 5.362, "c": 5.699, "alpha": 62.45, "beta": 62.12, "gamma": 60.53}, "sites": [["Ca", "1a", 0, 0, 0], ["V", "1h", 0.5, 0.5, 0.5], ["F", "2i", 0.1621, 0.7211, 0.7267], ["F", "2i", 0.2832, 0.6158, 0.2721], ["F", "2i", 0.3909, 0.167, 0.7203]], "relaxed_in": "r²SCAN+U (U = 1 eV on V)", "starting_structure": "a calculated one from the Open Quantum Materials Database"}, "ground_state": {"method": "r²SCAN+U", "program": "dft", "energy_above_hull_meV_per_atom": 0, "magnetic_order": "ferromagnetic", "kind_of_order_is_decided_in_this_method": false}, "notes_on_the_results": {"notes": ["The anisotropy is not settled, since second variation couldn't be solved, and self-consistent runs alone aren't made for an order of so low a symmetry. The finest k-mesh has 125 points, with a smearing of 0.05 eV.", "The remaining notes are on the crystal's structure and ground state.", "The crystal's relaxation moved far from the starting structure.", "The crystal's relaxation began in space group Fm-3m with 8 atoms in the primitive cell, and didn't keep that symmetry.", "The magnetic order is undecided, since the lowest states are too close to rank with confidence.", "The gap depends on the order: in r²SCAN+U and on the same k-points, another state, with opposed spins and no net moment, has a gap that is 0.07 eV wider."]}, "run_times": {"this_calculation": ["r²SCAN single point with force-theorem magnetic anisotropy, stopped by an error (8 atoms, 100 k-points, spin-polarised): 19 s on 16 vCPUs (AMD EPYC).", "r²SCAN single point, 2 runs (8 atoms, spin-polarised): 28 s (100 k-points) and 33 s (5×5×5 k-mesh) on 4 vCPUs (AMD EPYC).", "pymatgen, Ewald sums of magnetic dipoles: 1 s on 4 vCPUs (AMD EPYC).", "Together these used 9.2 vCPU-minutes."]}}